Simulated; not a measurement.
{"formula": "CsBaCo2Br8", "space_group": "P-1", "property": "electric field gradients and quadrupole couplings", "method": {"name": "r²SCAN+U+rVV10 (U = 2.3 eV on Co)", "program": "dft", "known_error": "In our tests on 74 crystals, none a known magnet or with a U, 83 quadrupole couplings lay typically 10% from the measured ones, but small ones can be far off, and in four salts with nearly degenerate d orbitals Fe's Mössbauer splittings were mostly 1.6 to 3 times too large."}, "notes": ["The gradients are for atoms at rest. Vzz is the tensor's principal value of largest size. A coupling is the size of eQVzz/h, for the isotope's tabulated quadrupole moment Q (Stone, IAEA, INDC(NDS)-0833, 2021). A site's number counts its element's sites in the structure's order.", "The gradients are those of the magnetic state, whose order, uneven filling of the orbitals or slight distortion can give a site a gradient or an asymmetry that the structure's symmetry forbids. Where it makes a site's atoms differ, the largest is given. An NQR line leaves out the hyperfine field of that order, which would split it.", "The remaining notes are on the crystal's structure and ground state.", "In our tests on five chlorides and bromides, the gap in r²SCAN with a U was up to 1.5 eV too narrow.", "r²SCAN+U+rVV10 can choose the wrong magnetic order, or give one to a crystal that really has none.", "With a U, an order of the d orbitals can distort a crystal far more than it really does."], "caution": "The crystal's structure or ground state is in some doubt; see the notes after the results.", "values": {"sites": {"Cs": {"Vzz_1e21_V_per_m2": -5.37, "asymmetry": 0.63, "isotope": "133Cs", "quadrupole_coupling_size_MHz": 0.446, "highest_NQR_line_MHz": 0.092}, "Ba": {"Vzz_1e21_V_per_m2": 3.75, "asymmetry": 0.42, "isotope": "137Ba", "quadrupole_coupling_size_MHz": 21.4, "highest_NQR_line_MHz": 11.0}, "Co": {"Vzz_1e21_V_per_m2": -3.21, "asymmetry": 0.46, "isotope": "59Co", "quadrupole_coupling_size_MHz": 32.6, "highest_NQR_line_MHz": 6.84}, "Br1": {"Vzz_1e21_V_per_m2": 17.8, "asymmetry": 0.24, "Vzz_axis": "towards a neighbouring Co", "isotope": "79Br", "quadrupole_coupling_size_MHz": 133, "highest_NQR_line_MHz": 67.0}, "Br2": {"Vzz_1e21_V_per_m2": 19.0, "asymmetry": 0.32, "Vzz_axis": "towards a neighbouring Co", "isotope": "79Br", "quadrupole_coupling_size_MHz": 142, "highest_NQR_line_MHz": 72.1}, "Br3": {"Vzz_1e21_V_per_m2": 34.6, "asymmetry": 0.71, "Vzz_axis": "at 82° to its shortest bond (to Co)", "isotope": "79Br", "quadrupole_coupling_size_MHz": 258, "highest_NQR_line_MHz": 139}, "Br4": {"Vzz_1e21_V_per_m2": 18.4, "asymmetry": 0.5, "Vzz_axis": "towards a neighbouring Co", "isotope": "79Br", "quadrupole_coupling_size_MHz": 137, "highest_NQR_line_MHz": 71.5}}}, "structure": {"cell": {"a": 6.884, "b": 7.117, "c": 10.548, "alpha": 71.94, "beta": 89.78, "gamma": 61.23}, "sites": [["Cs", "1a", 0, 0, 0], ["Ba", "1f", 0.5, 0, 0.5], ["Co", "2i", 0.2798, 0.5002, 0.7603], ["Br", "2i", 0.0514, 0.1296, 0.3109], ["Br", "2i", 0.2248, 0.2191, 0.7127], ["Br", "2i", 0.3706, 0.3795, 0.0048], ["Br", "2i", 0.3963, 0.5063, 0.3251]], "relaxed_in": "r²SCAN+U+rVV10 (U = 2.3 eV on Co)", "starting_structure": "a calculated one from the Alexandria database"}, "ground_state": {"method": "r²SCAN+U+rVV10", "program": "dft", "energy_above_hull_meV_per_atom": 112, "magnetic_order": "antiferromagnetic"}, "notes_on_the_results": {"notes": ["By Löwdin's projections, Br2's p orbital along the axis of Vzz holds 1.75 electrons, and the two across it 1.88 each on average; Br3's p orbital along the axis of Vzz holds 1.55 electrons, and the two across it 1.86 each on average; Br4's p orbital along the axis of Vzz holds 1.75 electrons, and the two across it 1.88 each on average. These counts move charge from anions to cations, so they compare only between sites with like neighbours, and to about 0.03 electron. In our tests such counts followed large changes of a gradient, but not always those of about 10%.", "The remaining notes are on the crystal's structure and ground state.", "The crystal's relaxation began in space group R-3 with 12 atoms in the primitive cell, and didn't keep that symmetry.", "The electrons with a U may settle in several states, and this is the lowest that a search found in this cell."]}, "run_times": {"this_property": ["r²SCAN+U+rVV10 single point with electric field gradients (24 atoms, 54 k-points, spin-polarised): 1.9 min on 16 vCPUs (Intel Xeon).", "r²SCAN+U+rVV10 single point (24 atoms, 54 k-points, spin-polarised): 84 s on 16 vCPUs (AMD EPYC).", "Together these used 52 vCPU-minutes."]}}